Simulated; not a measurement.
{"subject": "a clean grain boundary", "material": "Ti (hcp)", "boundary": "(21-34) twin boundary", "method": "Plane-wave PAW DFT in our DFT code, at 0 K, without vibrations or spin–orbit coupling. The cell is a periodic bicrystal of 72 atoms, with two equivalent boundaries about 13 Å apart. r²SCAN relaxed its atoms (to 0.01 eV/Å, from a shaken start in place of the program's test for saddles) and its third vector, with the other two held at r²SCAN's bulk lattice. The boundary's energy is the bicrystal's excess over the perfect crystal, on the same k-points in the plane. The work of separation is the energy to part one boundary into two faces in the same repeat, so it has no plastic work and no larger reconstruction. The faces are as the cut leaves them, and may keep part of the boundary. r²SCAN relaxed the faces on a coarser mesh, and their energy is on the bicrystal's. The values in PBEsol and RPBE are single points on r²SCAN's structures, scaled evenly to each method's own bulk volume. The bicrystal's mesh has 72 k-points, a Gaussian smearing of 0.15 eV is extrapolated to none, and the smooth cutoff's middle is 450 eV in r²SCAN, 450 eV in PBEsol and 450 eV in RPBE. The search for lower electronic states was on for these energies.", "search": "Potentials only proposed the structures. 2,809 trials, many with annealing, varied the grains' slide and the boundary's number of atoms, in repeats of up to 2 coincidence cells. Most ran on the learned potential NEP89, and the learned potential PET-MAD ranked the best. The first two searches, which were independent, did not end on the same energy. r²SCAN relaxed 6 candidates, and this is the lowest that ended soundly, or the simplest within 0.003 J/m² plus 0.7% of it. The cut is the weakest that the potential found among 58 flat and wavy ones, with the two weakest compared in r²SCAN.", "lab_check": "This sort missed its lab check, of clean boundaries in metals. The median of three of our higher-energy boundaries stood for a polycrystal. The energies were measured hot, and ours are at 0 K. Works of separation are unchecked.", "our_tests": "These are of samples from all our crystals. Of 62 boundaries searched again, about three times as long and from other seeds, 4 fell by 3 to 5% in energy and no other by over 1%. In 30, grains 1.7 times as thick changed the energy by 1.3% on average (at most 6.5%), and the excess volume by 0.03 Å (10% of its mean). Relaxing 13 again, with no symmetry and the program's own tolerances and test for saddles, left 12 within 0.5%, while one grain of the other transformed. On six, VASP's r²SCAN was within 3% of our DFT code's in the work of separation, and in the energy within 4%, or 0.003 J/m² for a twin of 0.02.", "doubts": ["In our r²SCAN single points the ω phase lies about 15 meV an atom below hcp, so an ω-like core would be favoured.", "Some of these results are doubtful; see the notes after them."], "geometry": {"relation": "The upper grain is the lower one turned by 180° about the boundary's normal.", "disorientation_deg": 82, "lower_grain's_directions": {"x": "[01-1-1]"}, "r²SCAN_lattice_constants_A": [2.936, 2.936, 4.638], "in_series": ["twins by 180° about the boundary's normal"]}, "boundary_energy_J_m2": {"r²SCAN": 0.786, "PBEsol": 0.719, "RPBE": 0.739}, "work_of_separation_J_m2": {"r²SCAN": 3.43, "PBEsol": 3.92, "RPBE": 3.12}, "agreement": "The methods agree on the sign of the boundary's energy, and span 9% of r²SCAN's value. The methods agree on the sign of the work of separation, and span 23% of r²SCAN's value.", "r²SCAN_plain_faces": {"about": "r²SCAN relaxed the perfect crystal's slab, 14 Å thick or more and in its smallest repeat, at the flat cut on this plane that the potential found weakest. Where the grains' planes differ, it's the mean of their two slabs. The work to those faces is the work of that cleaving less the boundary's energy.", "work_of_cleaving_the_perfect_crystal_J_m2": 4.21, "work_of_separation_to_those_faces_J_m2": 3.43}, "r²SCAN_form": {"about": "A bond joins atoms within 3.52 Å. An atom is disturbed if its nearest shells, of twelve or more atoms, lie, as a root mean square, over a tenth of the shortest bond from their places in either grain. A hole's radius is the distance from its middle to the nearest nucleus. Counts are for one boundary.", "excess_volume_A3_per_A2": 0.07, "repeat_in_coincidence_cells": 1, "repeat's_area_A2": 46.8, "the_boundary's_plane_is": "no mirror or glide plane", "disturbed_atoms_per_nm2": 40.6, "net_bonds_missing_per_nm2": 0.0, "bonds_cut_in_separation_per_nm2": 49.2, "shortest_distances_A": {"bicrystal": {"Ti–Ti": 2.59}, "bulk": {"Ti–Ti": 2.87}}, "roomiest_hole's_radius_A": {"bicrystal": 2.05, "bulk": 2.05}}, "r²SCAN_sites": {"about": "The 12 most disturbed of the boundary's unlike sites, and then the bulk's.", "columns": ["element", "height_over_the_boundary_A", "in_each_repeat", "bonds", "shortest_bond_A", "mean_bond_A", "voronoi_volume_A3", "moment_muB"], "rows": [["Ti", -0.36, 1, 12, 2.59, 2.94, 16.7, 0.21], ["Ti", -0.36, 1, 13, 2.66, 3.04, 18.4, -0.42], ["Ti", 0.32, 1, 12, 2.63, 2.97, 17.5, 0.53], ["Ti", -0.18, 1, 13, 2.67, 3.03, 18.5, -0.41], ["Ti", 1.01, 1, 12, 2.65, 2.94, 17.2, 0.08], ["Ti", 0.93, 1, 11, 2.64, 2.91, 17.3, 0.34], ["Ti", -1.43, 1, 11, 2.63, 2.84, 16.4, 0.21], ["Ti", 1.57, 1, 11, 2.64, 2.92, 17.8, 0.25], ["Ti", -1.67, 1, 12, 2.64, 2.93, 17.1, -0.02], ["Ti", 1.63, 1, 14, 2.59, 3.03, 17.9, 0.04], ["Ti", -1.82, 1, 13, 2.75, 3.01, 18.2, -0.12], ["Ti", 2.47, 1, 11, 2.64, 2.85, 16.5, 0.33], ["Ti", "bulk", null, 12, 2.87, 2.9, 17.3, 0.0]]}, "r²SCAN_other_forms": [{"repeat_in_coincidence_cells": 1, "boundary_energy_J_m2": 0.796, "excess_volume_A3_per_A2": 0.08}, {"repeat_in_coincidence_cells": 1, "boundary_energy_J_m2": 0.814, "excess_volume_A3_per_A2": 0.0}], "r²SCAN_structure": {"about": "The relaxed bicrystal, in Cartesian Å. One boundary lies at z = 13.39, and the other at about 0.", "cell": [[6.883, 0.0, 0.0], [-3.126, 6.798, 0.0], [0.0, 0.0, 26.78]], "atoms": ["Ti 3.02 4.57 0.32", "Ti 0.50 3.93 0.93", "Ti -1.60 5.77 1.01", "Ti 5.46 0.11 1.57", "Ti 3.03 1.64 1.63", "Ti 0.50 1.68 2.47", "Ti 5.20 3.49 2.61", "Ti 2.45 4.02 3.08", "Ti 0.18 5.77 3.11", "Ti -2.61 6.01 3.77", "Ti 5.21 1.09 4.12", "Ti 2.45 1.41 4.50", "Ti 0.23 3.27 4.76", "Ti 4.28 3.55 5.31", "Ti 2.07 5.39 5.53", "Ti -0.69 5.70 5.93", "Ti 0.25 0.73 6.21", "Ti 4.28 0.99 6.80", "Ti 2.08 2.83 6.99", "Ti -0.69 3.19 7.46", "Ti 4.00 5.01 7.70", "Ti 1.13 5.23 8.25", "Ti 2.06 0.26 8.50", "Ti 6.22 0.62 8.94", "Ti 4.03 2.49 9.13", "Ti 1.10 2.69 9.67", "Ti -1.11 4.58 10.14", "Ti 3.06 4.91 10.34", "Ti 0.87 6.79 10.54", "Ti 1.17 0.29 11.33", "Ti 5.78 1.93 11.57", "Ti 3.07 2.43 11.72", "Ti 0.95 4.18 11.96", "Ti 3.04 5.69 13.03", "Ti 0.16 6.72 13.03", "Ti -1.41 4.26 13.20", "Ti 0.74 2.22 13.71", "Ti 3.26 2.87 14.32", "Ti 5.36 1.02 14.40", "Ti -1.71 6.69 14.96", "Ti 0.73 5.16 15.02", "Ti 3.26 5.11 15.86", "Ti -1.45 3.31 16.00", "Ti 1.31 2.78 16.47", "Ti 3.57 1.03 16.50", "Ti 6.37 0.79 17.16", "Ti -1.45 5.70 17.51", "Ti 1.31 5.39 17.89", "Ti 3.52 3.52 18.15", "Ti -0.52 3.25 18.70", "Ti 1.69 1.40 18.92", "Ti 4.45 1.10 19.32", "Ti 3.51 6.07 19.60", "Ti -0.53 5.80 20.19", "Ti 1.68 3.97 20.38", "Ti 4.44 3.60 20.85", "Ti -0.24 1.79 21.09", "Ti 2.63 1.57 21.64", "Ti 1.69 6.54 21.89", "Ti -2.46 6.17 22.33", "Ti -0.27 4.31 22.52", "Ti 2.65 4.11 23.06", "Ti 4.87 2.22 23.53", "Ti 0.70 1.89 23.73", "Ti 2.89 0.01 23.93", "Ti 2.59 6.51 24.72", "Ti -2.02 4.87 24.96", "Ti 0.68 4.37 25.11", "Ti 2.81 2.62 25.35", "Ti 0.71 1.10 26.42", "Ti 3.60 0.08 26.42", "Ti 5.17 2.54 26.59"]}, "notes_on_the_results": {"doubts": ["53% of the cell's atoms fit neither grain, so this is a wide layer, perhaps of another phase, whose energy needn't be a sharp boundary's and may depend on the cell.", "In r²SCAN the bicrystal is spin-polarised.", "In r²SCAN, PBEsol and RPBE the cleaved cell is spin-polarised."]}, "run_times": ["search for the boundary's low forms, on the learned potential NEP89 (in LAMMPS) and the learned potential PET-MAD, 4 runs: 351 to 826 s each on 16 vCPUs (AMD EPYC, Intel Xeon).", "r²SCAN relaxation of the bulk, in our DFT code (2 atoms): 21 s on 16 vCPUs (AMD EPYC).", "r²SCAN relaxation of one form of the boundary, with single points of it and of the perfect crystal, in our DFT code, 4 runs (68 to 72 atoms): 431 to 869 s each on 16 vCPUs (AMD EPYC, Intel Xeon).", "r²SCAN relaxation of one form of the boundary, with single points of it and of the perfect crystal, in our DFT code (142 atoms): 946 s on 32 vCPUs (AMD EPYC 9755).", "r²SCAN relaxation of one form of the boundary, with single points of it and of the perfect crystal, in our DFT code (68 atoms): 27 s on one H100.", "r²SCAN single points of the bicrystal and the perfect crystal, in our DFT code, 3 runs (68 to 72 atoms): 81 to 105 s each on one H100.", "search for the weakest cut, on the learned potential PET-MAD (72 atoms): 114 s on 16 vCPUs (AMD EPYC).", "r²SCAN relaxation and single point of the cleaved cell, in our DFT code, 3 runs (38 to 72 atoms): 122 to 384 s each on one H100.", "PBEsol relaxation of the bulk, in our DFT code (2 atoms): 16 s on 16 vCPUs (AMD EPYC).", "PBEsol single points of the bicrystal and the perfect crystal, in our DFT code (72 atoms): 27 s on one H100.", "PBEsol single point of the cleaved cell, in our DFT code (72 atoms): 53 s on one H100.", "RPBE relaxation of the bulk, in our DFT code (2 atoms): 20 s on 16 vCPUs (AMD EPYC).", "RPBE single points of the bicrystal and the perfect crystal, in our DFT code (72 atoms): 28 s on one H100.", "RPBE single point of the cleaved cell, in our DFT code (72 atoms): 58 s on one H100.", "search for the perfect crystal's weakest flat cut, on the learned potential PET-MAD (38 atoms): 32 s on 8 vCPUs (AMD EPYC)."]}